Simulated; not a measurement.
{"formula": "Li2CaNpF8", "space_group": "C2", "property": "magnetic ground state among collinear orders", "method": {"name": "r²SCAN", "program": "dft", "known_error": "On compounds of Ce, Yb and the actinides in our tests, it told rightly whether a magnet has a net moment or is an antiferromagnet in 29 of 41, and gave moments to 30 of 43 that have no magnetic order."}, "notes": ["The moments are spins alone, and a site's is that within a sphere whose radius is about 0.4 of its atom's shortest bond.", "The values with spin–orbit coupling rest on a further run, with no atom moved and the spins started along c. All the others leave it out. A small change in an actinide's spin doesn't show that the coupling matters little.", "A partly filled 5f shell has several states in r²SCAN, and a calculation can end in one that is up to 0.1 eV per atom above the lowest, with another gap and another ranking of the magnetic orders.", "The moments on neptunium are the spins alone, without the orbital moment, which opposes the spin and is usually as large or larger. The real moments on neptunium, and their order, may be quite different, or they may vanish.", "The fillings of the 5f orbitals in these states weren't compared, so some of the difference between them may not be a coupling of the spins.", "r²SCAN puts the filled 5f levels of neptunium too high and the empty ones too low, so the real gap may be much wider than r²SCAN's, as it was by 1.5 to 2 eV in our tests of three dioxides.", "With spin–orbit coupling a gap in r²SCAN is usually too narrow, so it needn't be nearer the real one than the gap without."], "caution": "Some of these results are doubtful; see the notes after them.", "values": {"magnetic_order": "antiferromagnetic", "kind_of_order_is_decided_in_this_method": true, "net_moment_μB_per_formula_unit": 0.0, "site_moments_μB": {"Np": [2.62, -2.62]}, "with_spin_orbit": {"sizes_of_spin_moments_μB": {"Np": 2.49}}, "without_it_on_the_same_k_points": {"sizes_of_spin_moments_μB": {"Np": 2.62}}, "list_of_orders": [{"order": "parallel spins", "energy_meV_per_magnetic_atom": 0}, {"order": "the ground state's order (spins opposed in all of the Np–Np pairs at 5.16 Å, none at 5.23 Å and half at 6.58 Å)", "energy_meV_per_magnetic_atom": 0.2}, {"order": "spins opposed in all of the Np–Np pairs at 5.16 Å, all at 5.23 Å and all at 6.58 Å", "energy_meV_per_magnetic_atom": 0.2}, {"order": "spins opposed in all of the Np–Np pairs at 5.16 Å, all at 5.23 Å and none at 6.58 Å", "energy_meV_per_magnetic_atom": 0.3}]}, "structure": {"cell": {"a": 7.289, "b": 10.95, "c": 5.158, "beta": 134.11}, "sites": [["Li", "2a", 0, 0, 0], ["Li", "2b", 0, 0.2337, 0.5], ["Ca", "2a", 0, 0.4923, 0], ["Np", "2b", 0, 0.7459, 0.5], ["F", "4c", 0.1532, 0.9065, 0.8796], ["F", "4c", 0.1621, 0.3188, 0.3852], ["F", "4c", 0.2235, 0.5783, 0.5612], ["F", "4c", 0.2243, 0.6606, 0.0513]], "relaxed_in": "r²SCAN", "starting_structure": "a calculated one from the Alexandria database"}, "ground_state": {"method": "r²SCAN", "program": "dft", "energy_above_hull_meV_per_atom": 0}, "notes_on_the_results": {"notes": ["By their coarse meshes of k-points, the list's energies can be several meV off.", "Spins are opposed in all of the Np–Np pairs at 5.16 Å and in none at 5.23 Å. The spins form alternating (1 1 −1) layers, 4.7 Å apart.", "This is the lowest state found from seven collinear starts. The list's distances and energies, per Np, are from rougher runs with fewer k-points, on the structure relaxed from parallel spins. With the two compared states relaxed and with the full k-points, this state lies 96 meV per Np below parallel spins. The list leaves out further states, from +0.3 up.", "This order ends lower than in the list, after a relaxation that shifts atoms by up to 0.06 Å."]}}